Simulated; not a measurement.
{"formula": "Ta4WMo", "space_group": "P4/mmm", "property": "phonon-limited electrical resistivity", "method": {"name": "Harmonic phonons and their coupling to the electrons by linear response in PBEsol, with spin–orbit coupling, and then the Boltzmann equation, whose result our own script scales to the converged plasma energy", "program": "dft", "known_error": "In our tests on 16 heavy metals it gave 0.6 to 1.3 times the measured resistivities, and typically 0.85 times."}, "notes": ["W and Mo are ordered here on sites with like surroundings, over which a real sample may mix them at random. The resistivity is the ordered model's. Scattering by disorder is left out, and can far outweigh the phonons', so the disordered alloy's may be many times higher.", "The mesh of phonons stands for a supercell 13 Å wide. The electrons' smearing of 0.4 eV, with which the phonons were calculated, can hide a weak charge-density wave. For the sums over the Fermi surface, the phonons and their coupling were interpolated onto a much denser mesh.", "The resistivity that is given without an axis is the inverse of the conductivity's mean over directions, the mean free path is a mean too, and the plasma energy a root mean square.", "In our tests on 19 superconductors, which were without spin–orbit coupling, λ in PBEsol missed the value inferred from experiment by a factor of 1.4 on average.", "It's in PBEsol since we don't run r²SCAN's linear response with spin–orbit coupling."], "caution": "Some of these results are doubtful; see the notes after them.", "values": {"resistivity_300K_microohm_cm": 12, "resistivity_by_axis_300K_microohm_cm": {"a": 9.7, "c": 19}, "resistivity_rise_300K_percent_per_K": 0.36, "resistivity_77K_microohm_cm": 1.8, "resistivity_of_8nm_wire_along_best_of_three_axes_300K_microohm_cm": 17, "current_weighted_mean_free_path_300K_nm": 7.0, "drude_lifetime_300K_fs": 9.4, "electronic_thermal_conductivity_by_wiedemann_franz_300K_W_per_m_K": 64, "plasma_energy_eV": 6.7, "plasma_energy_by_axis_eV": {"a": 7.3, "c": 5.2}, "root_mean_square_fermi_speed_1e6_m_per_s": 0.55, "states_of_both_spins_at_fermi_level_per_eV_per_atom": 0.97, "electron_phonon_coupling_lambda": 0.54, "transport_electron_phonon_coupling": 0.48, "phonon_energy_below_which_half_of_the_transport_coupling_lies_meV": 17, "phonon_energy_below_which_half_of_the_resistivity_at_77K_lies_meV": 16}, "structure": {"cell": {"a": 3.237, "c": 9.839}, "sites": [["Ta", "2g", 0, 0, 0.3409], ["Ta", "2h", 0.5, 0.5, 0.1604], ["W", "1a", 0, 0, 0], ["Mo", "1d", 0.5, 0.5, 0.5]], "relaxed_in": "r²SCAN", "starting_structure": "a calculated one from the Alexandria database"}, "ground_state": {"method": "r²SCAN", "program": "dft", "energy_above_hull_meV_per_atom": 3, "magnetic_order": "none"}, "notes_on_the_results": {"notes": ["The values aren't for the structure given, but for the one to which it relaxes again in PBEsol without spin–orbit coupling, where its volume is 2.1% smaller.", "In μΩ cm, the resistivity is 1207 times the transport coupling, λ_tr, over the square of the plasma energy in eV, times 0.96 for how fully 300 K excites the phonons, and times 0.94 for the rest: the current favours the states that scatter least, and the bands change within kT of the Fermi level. The rise with temperature and the value at 77 K are by Ziman's formula, which at 77 K lay 10 to 80% above the full Boltzmann equation in our tests.", "The wire is a square one along a, the best of three directions at right angles, whose walls scatter every electron diffusely. Wires in other directions may differ: in our two tests on cubic metals, they gave up to 7% more in NiAl, and about twice as much in ReO₃.", "The mean free path isn't scaled to the converged plasma energy, and its convergence with the mesh for the Fermi surface wasn't checked. With an eighth of the points on the mesh for the Fermi surface, the resistivity comes out within 1%, and the wire's differs by under 1%. The full mesh's density of states is within 3% of the converged one. The phonons' own mesh wasn't refined. At q = (0, 0, 0.5), q = (0.5, 0, 0.5) and q = (0.5, 0.5, 0.5) in the reciprocal axes of the cell that is given, where a distortion would double the primitive cell, the phonons are merely interpolated, so an instability there could be missed."]}, "run_times": {"this_property": ["PBEsol single point, 2 runs (6 atoms): 5 s (100 k-points) and 9 s (864 k-points) on 4 vCPUs (Intel Xeon).", "PBEsol relaxation (6 atoms, 384 k-points, 6 steps): 11 s on 4 vCPUs (Intel Xeon).", "PBEsol+SOC DFPT electron–phonon coupling with its ground state, Boltzmann resistivity and Eliashberg equations (6 atoms, 432 k-points, 16-point q-mesh, 8,192-point fine k- and q-mesh): 76 min on 60 vCPUs (Intel Xeon).", "Together these used 76 vCPU-hours."]}}